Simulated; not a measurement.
{"formula": "Ba2PdPtO6", "space_group": "P-3m1", "property": "orbital make-up of the electronic states", "method": {"name": "r²SCAN, with Löwdin's projections of the states", "program": "our DFT code", "known_error": "In our tests on 61 crystals, our DFT code and VASP agreed within 0.05 eV on a centre and 1 point on a share nine times in ten, but another choice of orbitals often changes a share by 10 to 60% of itself, and typically moves a centre by 0.1 eV, or by 0.3 for an early metal's d and 0.7 for a metal's p."}, "notes": ["Our DFT code projects the states on free atoms' orbitals, made orthogonal by Löwdin's method, and our own script averages over energy, so counts and shares are approximate.", "A shell's centre is the mean energy of the middle 80% of its filled states, over all its element's atoms, and its marks are the means around their 10% and 90% points. Its count includes its share of the bonds, so a formally empty shell has one too.", "What a shell has below the lowest energy that is counted, as in the 2s bands of N, O and F, is left out, so its count can be short.", "Energies are from the valence-band top, and states are counted down to −12 eV, or −17 for Ba 5p. A shell may have gaps between its marks, so its centre is a mean and needn't be a level. Weight in a distant band can pull a mark far out, and the centre too.", "The shares of the highest filled and the lowest empty state are means over any states that are degenerate with them. Those within 0.3 eV can differ, since a flatter band nearby can outweigh that state.", "The rest of the states lies in shells that aren't named, such as most elements' outer s, or in no orbital, as between the atoms. Most metals' empty p shells aren't projected on, so their neighbours' counts and shares take in part of that weight.", "The empty d shell of Ba is projected on for the shares, and not for the counts.", "The d shell of Ba is wide enough to take in part of the neighbours' states, so its weight in the filled states can be too high.", "These states are calculated without spin–orbit coupling, which would split Ba 5p and Pt 5d.", "The remaining notes are on the crystal's structure and ground state.", "In our tests on compounds of Rh, Ir, Pd, Pt or Au with oxygen or a halogen, the gap in r²SCAN was typically 30 to 50% narrower than HSE06's, which may itself be too wide."], "values": {"filled_shells": {"Ba 5p": {"electrons_per_atom": 5.9, "centre_eV": -11.73, "lower_mark_eV": -12.0, "upper_mark_eV": -11.0}, "Pd 4d": {"electrons_per_atom": 7.9, "centre_eV": -4.12, "lower_mark_eV": -6.3, "upper_mark_eV": -1.0}, "Pt 5d": {"electrons_per_atom": 7.7, "centre_eV": -3.82, "lower_mark_eV": -6.3, "upper_mark_eV": -0.4}, "O 2p": {"electrons_per_atom": 5.0, "centre_eV": -3.09, "lower_mark_eV": -6.0, "upper_mark_eV": -0.9}}, "shares_within_0.3_eV_of_the_valence_band_top_percent": {"O 2p": 59, "Pt 5d": 23, "Pd 4d": 12, "Ba 5d": 2, "the rest": 3}, "shares_within_0.3_eV_of_the_conduction_band_bottom_percent": {"O 2p": 45, "Pd 4d": 41, "Ba 5d": 5, "Pt 5d": 1, "the rest": 8}, "shares_of_the_highest_filled_state_percent": {"O 2p": 60, "Pt 5d": 22, "Pd 4d": 14, "Ba 5d": 2, "the rest": 2}, "shares_of_the_lowest_empty_state_percent": {"Pd 4d": 44, "O 2p": 42, "Ba 5d": 5, "the rest": 9}}, "structure": {"cell": {"a": 5.691, "c": 5.366}, "sites": [["Ba", "2d", "1/3", "2/3", 0.2423], ["Pd", "1a", 0, 0, 0], ["Pt", "1b", 0, 0, 0.5], ["O", "6i", 0.1537, 0.8463, 0.7517]], "relaxed_in": "r²SCAN", "starting_structure": "a calculated one from the Alexandria database"}, "ground_state": {"method": "r²SCAN", "program": "our DFT code", "energy_above_hull_meV_per_atom": 32, "magnetic_order": "none"}, "notes_on_the_results": {"notes": ["The highest energy at which Ba 5p holds most of the states is −11.39 eV, and the next band begins 3.80 eV above that."]}, "run_times": {"this_property": ["Our DFT code, r²SCAN single point with density of states, 2 runs (10 atoms, 5×5×5 k-mesh, 11×11×11 k-mesh for the density of states): 9 to 17 s each on 16 vCPUs.", "Of these, the runs added for the analysis of the shells (methods run: r²SCAN) used 2.4 vCPU-minutes.", "Of these, the runs added for the analysis of the band edges (methods run: r²SCAN) used 4.5 vCPU-minutes.", "A calculation may also rest on runs that weren't added for it."]}}